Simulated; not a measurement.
{"formula": "BaYCuS3", "space_group": "P2_1/m", "property": "relaxed structure and formation energy", "method": {"name": "r²SCAN", "program": "dft", "known_error": "On compounds other than oxides and halides in our tests, it missed measured formation enthalpies by 0.06 eV per atom and volumes by 1.6% on average. Its competing phases and elements may have used any of our builds. Put on one zero, their energies agreed within 0.13 meV per atom in nine of ten, but about one magnetic run in fifty ended in another state."}, "notes": ["A learned potential took the relaxation's first steps, and DFT finished it. No distortion of lower symmetry was looked for, except any that an order of spins or orbitals brings, so the crystal may be unstable against one.", "The hull is built from a list of measured and predicted phases of these elements, in the same method. Most of those were relaxed by a learned potential and then loosely by DFT, which in a few left the potential's cell as it was.", "In our tests the cohesive energies of 22 transition metals missed by 0.4 eV per atom on average, and a compound carries its elements' errors in proportion.", "A label such as S1 counts that element's sites, in the structure's order.", "The formation energy is relative to bcc Ba, hcp Y (ferromagnetic in r²SCAN, unlike the real metal; the moments lower that metal by about 40 meV per Y atom), fcc Cu and orthorhombic S₈.", "r²SCAN puts Cu's and Ag's filled d levels too high, so such a compound's gap is typically 0.6 to 1.1 eV too narrow, and can close."], "structure": {"cell": {"a": 8.549, "b": 3.998, "c": 8.855, "beta": 105.57}, "sites": [["Ba", "2e", 0.1936, 0.25, 0.2427], ["Y", "2e", 0.6731, 0.25, 0.1632], ["Cu", "2e", 0.083, 0.25, 0.5925], ["S", "2e", 0.1141, 0.25, 0.8621], ["S", "2e", 0.5502, 0.25, 0.8381], ["S", "2e", 0.7966, 0.25, 0.4774]], "relaxed_in": "r²SCAN", "before_relaxation": {"source": "a calculated one from the Open Quantum Materials Database", "space_group": "P2_1/m", "cell": {"a": 8.521, "b": 4.012, "c": 8.908, "beta": 105.8}, "sites": [["Ba", "2e", 0.1987, 0.25, 0.2464], ["Y", "2e", 0.6765, 0.25, 0.1608], ["Cu", "2e", 0.0832, 0.25, 0.5941], ["S", "2e", 0.1098, 0.25, 0.8633], ["S", "2e", 0.5476, 0.25, 0.8379], ["S", "2e", 0.7932, 0.25, 0.4751]]}}, "values": {"formation_energy_eV_per_atom": -1.956, "energy_above_hull_meV_per_atom": 35, "cohesive_energy_eV_per_atom": 5.11, "band_gap_eV": 0.97, "gap_is_direct": true, "least_direct_gap_eV": 0.97, "density_g_per_cm3": 4.4, "volume_Å3_per_atom": 24.3, "magnetic_order": "none", "dimensions_of_bonding": 3, "is_polar": false, "nearest_neighbours_Å": {"Cu–S": 2.33, "Y–S": 2.7, "Ba–S": 3.17}, "neighbours": {"Ba": "7 S at 3.17 to 3.25 Å", "Y": "6 S at 2.70 to 2.79 Å and 2 Cu at 3.26 Å [YS₆ octahedron, angles 86 to 95°]", "Cu": "4 S (1 at 2.33, 1 at 2.39 and 2 at 2.40 Å), 2 Cu at 2.73 Å and 2 Y at 3.26 Å [CuS₄ tetrahedron, angles 105 to 112°]", "S1": "1 Cu at 2.33 Å, 2 Y at 2.75 Å and 3 Ba (2 at 3.23 and 1 at 3.25 Å)", "S2": "3 Y (2 at 2.76 and 1 at 2.79 Å) and 2 Ba at 3.19 Å", "S3": "3 Cu (1 at 2.39 and 2 at 2.40 Å), 1 Y at 2.70 Å and 2 Ba at 3.17 Å"}, "shortest_distances_of_other_pairs_Å": {"Ba–Cu": 3.47, "Ba–Ba": 4.0, "Y–Y": 4.0}, "lowest_mixture_of_other_formulas": [{"formula": "BaY2S4", "space_group": "Pnma", "share_of_atoms": 0.467, "formation_energy_eV_per_atom": -2.488, "structure_is_from": "the Materials Project"}, {"formula": "Ba2YCu5S6", "space_group": "C2/m", "share_of_atoms": 0.467, "formation_energy_eV_per_atom": -1.304, "structure_is_by_analogy": true}, {"formula": "BaS", "space_group": "Fm-3m", "share_of_atoms": 0.067, "formation_energy_eV_per_atom": -2.428, "structure_is_from": "the Materials Project"}], "energy_above_that_mixture_meV_per_atom": -24}, "notes_on_the_results": {"notes": ["Through its 7 S, Ba shares faces with 2 Ba, edges with 2 Ba, 4 Y and 3 Cu, and corners with 6 Y and 3 Cu. Through its 6 S, Y shares edges with 4 Ba, 4 Y and 2 Cu, and corners with 6 Ba and 1 Cu. Through its 4 S, Cu shares edges with 3 Ba, 2 Y and 2 Cu, and corners with 3 Ba, 1 Y and 2 Cu (Cu–S–Cu 112°).", "The crystal lies 35 meV per atom above another structure of this formula, one from the Materials Project in space group Cmcm. That structure has a formation energy of −1.990 eV per atom and 23.2 Å³ per atom, and is listed with 12 atoms in its primitive cell. On its own mesh of k-points, that structure's gap is 1.4 eV in r²SCAN. The Materials Project or the COD lists a sample in that space group.", "No moments survive from a start with parallel spins.", "The band gap is direct, at Γ."]}, "run_times": {"relaxation_and_ground_state": ["The learned potential PET-MAD, first guess at the structure, which DFT may not use (12 atoms): 12 s on 4 vCPUs (AMD EPYC).", "r²SCAN single point, 2 runs (12 atoms): 14 s (36 k-points, spin-polarised) and 22 s (144 k-points) on 4 vCPUs (AMD EPYC).", "r²SCAN single point (12 atoms, 192 k-points): 9 s on 16 vCPUs (AMD EPYC).", "r²SCAN relaxation (12 atoms, 72 k-points, 5 steps): 11 s on 16 vCPUs (AMD EPYC).", "r²SCAN single point with band energies (12 atoms, 72 k-points, bands at 137 k-points): 14 s on 16 vCPUs (AMD EPYC).", "r²SCAN single point with band energies (12 atoms, 72 k-points, bands at 22 k-points): 17 s on 4 vCPUs (AMD EPYC).", "Together these used 13 vCPU-minutes."]}}